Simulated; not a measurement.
{"formula": "ZnIn2TiO6", "space_group": "R3", "property": "band gap under pressure", "method": {"name": "r²SCAN, from cells of slightly less and more volume with the shape and atoms relaxed, at 0 K", "program": "dft", "known_error": "In our tests of r²SCAN on nine mostly stiff crystals without moments, the gap's dE/d ln V was on average 1.0 eV from the measured one and its dE/dP 7 meV per GPa, though a soft crystal's error per GPa can be many times that."}, "notes": ["The remaining notes are on the crystal's structure and ground state.", "The gap in r²SCAN is typically 20 to 30% too narrow, by our tests."], "caution": "Some of these results are doubtful; see the notes after them.", "values": {"gap_slope_with_pressure_meV_per_GPa": 15.0, "gap_slope_with_log_volume_eV": -1.74, "least_direct_gap_slope_with_log_volume_eV": null, "hydrostatic_bulk_modulus_GPa": 116}, "structure": {"cell": {"a": 5.313, "c": 14.198}, "sites": [["Zn", "3a", 0, 0, 0], ["In", "3a", 0, 0, 0.2727], ["In", "3a", 0, 0, 0.7727], ["Ti", "3a", 0, 0, 0.4857], ["O", "9b", 0, 0.3687, 0.2114], ["O", "9b", 0.0511, 0.6822, 0.0506]], "relaxed_in": "r²SCAN", "starting_structure": "a calculated one from the Alexandria database"}, "ground_state": {"method": "r²SCAN", "program": "dft", "energy_above_hull_meV_per_atom": 49, "band_gap_eV": 2.92, "magnetic_order": "none"}, "notes_on_the_results": {"notes": ["With 2% less and more volume (steps of 0.02 in ln V), and the shape and atoms relaxed, the pressure changes by +2.85 and −1.79 GPa, which is a bulk modulus of 116 GPa. Each 1% of volume changes a by 0.21% and c by 0.57%.", "The r²SCAN gap changes by +38 meV when squeezed and by −32 meV when stretched, so dE/d ln V is −1.74 eV and dE/dP is 15.0 meV per GPa.", "The least direct gap changes by +74 meV when squeezed and by −85 meV when stretched. Those make no single slope. The squeezed side alone gives a dE/d ln V of −3.70 eV and the stretched side −4.25, and neither counts as a result.", "The remaining notes are on the crystal's structure and ground state.", "The crystal's relaxation moved far from the starting structure."]}, "run_times": {"this_property": ["r²SCAN relaxation in a fixed cell, 5 runs (10 atoms, 7×7×7 k-mesh): from 8 s (1 step) to 14 s (6 steps) on 16 vCPUs (AMD EPYC), summing to 61 s.", "r²SCAN single point with band energies, 3 runs (10 atoms, 98 k-points, bands at 53 k-points): 9 to 12 s each on 4 vCPUs (AMD EPYC), summing to 33 s.", "Together these used 18 vCPU-minutes."]}}